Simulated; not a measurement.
{"formula": "La2MgZn2", "space_group": "P4/mbm", "property": "relaxed structure and formation energy", "method": {"name": "r²SCAN", "program": "dft", "known_error": "On alloys and other crystals with few anions or none in our tests, it missed measured formation enthalpies by 0.05 eV per atom and volumes by 1.5% on average. Its competing phases and elements may have used any of our builds. Put on one zero, their energies agreed within 0.13 meV per atom in nine of ten, but about one magnetic run in fifty ended in another state."}, "notes": ["A learned potential took the relaxation's first steps, and DFT finished it. No distortion of lower symmetry was looked for, except any that an order of spins or orbitals brings, so the crystal may be unstable against one.", "The hull is built from a list of measured and predicted phases of these elements, in the same method. Most of those were relaxed by a learned potential and then loosely by DFT, which in a few left the potential's cell as it was.", "The states at the Fermi level are averaged over about 0.1 eV.", "The formation energy is relative to double hcp La, hcp Mg and hcp Zn.", "Our list of phases has no other structure of this formula, so none was compared."], "caution": "Some of these results are doubtful; see the notes after them.", "values": {"formation_energy_eV_per_atom": -0.259, "energy_above_hull_meV_per_atom": 43, "cohesive_energy_eV_per_atom": 2.76, "band_gap_eV": 0.0, "states_at_fermi_level_per_eV_per_atom": 0.88, "unenhanced_sommerfeld_coefficient_mJ_per_K2_per_mol_of_atoms": 2.07, "density_g_per_cm3": 5.32, "volume_Å3_per_atom": 27.01, "magnetic_order": "ferromagnetic", "kind_of_order_is_decided_in_this_method": false, "net_moment_μB_per_formula_unit": 1.28, "dimensions_of_bonding": 3, "is_polar": false, "nearest_neighbours_Å": {"Zn–Zn": 2.89, "La–Zn": 3.12, "Mg–Zn": 3.22}, "neighbours": {"La": "6 Zn (2 at 3.12 and 4 at 3.17 Å), 4 Mg at 3.65 Å and 1 La at 3.92 Å", "Mg": "4 Zn at 3.22 Å and 8 La at 3.65 Å", "Zn": "1 Zn at 2.89 Å, 6 La (2 at 3.12 and 4 at 3.17 Å) and 2 Mg at 3.22 Å"}, "lowest_mixture_of_other_formulas": [{"formula": "LaMgZn", "space_group": "P-62m", "share_of_atoms": 0.6, "formation_energy_eV_per_atom": -0.284, "structure_is_by_analogy": true}, {"formula": "LaZn", "space_group": "Pm-3m", "share_of_atoms": 0.4, "formation_energy_eV_per_atom": -0.329, "structure_is_from": "the Materials Project"}], "energy_above_that_mixture_meV_per_atom": 43}, "structure": {"cell": {"a": 8.157, "c": 4.059}, "sites": [["La", "4g", 0.1698, 0.6698, 0], ["Mg", "2b", 0, 0, 0.5], ["Zn", "4h", 0.3746, 0.8746, 0.5]], "relaxed_in": "r²SCAN", "before_relaxation": {"source": "a calculated one from the Alexandria database", "space_group": "P4/mbm", "cell": {"a": 8.201, "c": 4.011}, "sites": [["La", "4g", 0.1742, 0.6742, 0], ["Mg", "2b", 0, 0, 0.5], ["Zn", "4h", 0.3781, 0.8781, 0.5]]}}, "notes_on_the_results": {"notes": ["A rougher run with slight opposed spins ended close enough in energy to parallel spins that those may not be the lowest, so the kind of order isn't decided.", "DFT often gives a metal weak moments that the real one lacks, so this one's may not be real."]}, "run_times": {"relaxation_and_ground_state": ["The learned potential PET-MAD, first guess at the structure, which DFT may not use (10 atoms): 12 s on 4 vCPUs (AMD EPYC).", "r²SCAN single point, 11 runs: from 5 s (10 atoms, 108 k-points, light settings) to 98 s (10 atoms, 108 k-points, spin-polarised, light settings) on 4 vCPUs (AMD EPYC), summing to 5.4 min.", "r²SCAN single point, 6 runs (spin-polarised): from 7 s (20 atoms, 80 k-points, light settings) to 41 s (10 atoms, 350 k-points) on 16 vCPUs, summing to 2.5 min.", "r²SCAN relaxation, 2 runs (10 atoms): 19 s (350 k-points, 7 steps) and 39 s (160 k-points, spin-polarised, 5 steps) on 16 vCPUs (Intel Xeon).", "r²SCAN single point with band energies (10 atoms, 350 k-points, bands at 103 k-points, spin-polarised): 45 s on 16 vCPUs (Intel Xeon).", "Together these used 90 vCPU-minutes."]}}